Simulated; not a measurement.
{"formula": "YScNi", "space_group": "C2/m", "property": "relaxed structure and formation energy", "method": {"name": "r²SCAN", "program": "dft", "known_error": "On alloys and other crystals with few anions or none in our tests, it missed measured formation enthalpies by 0.05 eV per atom and volumes by 1.5% on average. Its competing phases and elements may have used any of our builds. Put on one zero, their energies agreed within 0.13 meV per atom in nine of ten, but about one magnetic run in fifty ended in another state."}, "notes": ["A learned potential took the relaxation's first steps, and DFT finished it. No distortion of lower symmetry was looked for, except any that an order of spins or orbitals brings, so the crystal may be unstable against one.", "The hull is built from a list of measured and predicted phases of these elements, in the same method. Most of those were relaxed by a learned potential and then loosely by DFT, which in a few left the potential's cell as it was.", "In our tests the cohesive energies of 22 transition metals missed by 0.4 eV per atom on average, and a compound carries its elements' errors in proportion.", "The states at the Fermi level are averaged over about 0.1 eV.", "The formation energy is relative to hcp Y (ferromagnetic in r²SCAN, unlike the real metal; the moments lower that metal by about 40 meV per Y atom), hcp Sc (ferromagnetic in r²SCAN, unlike the real metal; the moments lower that metal by about 40 meV per Sc atom) and ferromagnetic fcc Ni."], "caution": "Some of these results are doubtful; see the notes after them.", "structure": {"cell": {"a": 12.989, "b": 3.471, "c": 6.338, "beta": 111.11}, "sites": [["Y", "4i", 0.2125, 0, 0.2311], ["Sc", "4i", 0.4798, 0, 0.2475], ["Ni", "4i", 0.108, 0, 0.5635]], "relaxed_in": "r²SCAN", "before_relaxation": {"source": "a calculated one from the Alexandria database", "space_group": "C2/m", "cell": {"a": 13.033, "b": 3.47, "c": 6.324, "beta": 110.99}, "sites": [["Y", "4i", 0.212, 0, 0.2282], ["Sc", "4i", 0.4804, 0, 0.2436], ["Ni", "4i", 0.1084, 0, 0.5636]]}}, "values": {"formation_energy_eV_per_atom": -0.26, "energy_above_hull_meV_per_atom": 51, "cohesive_energy_eV_per_atom": 4.53, "band_gap_eV": 0.0, "states_at_fermi_level_per_eV_per_atom": 0.81, "unenhanced_sommerfeld_coefficient_mJ_per_K2_per_mol_of_atoms": 1.91, "density_g_per_cm3": 4.8, "volume_Å3_per_atom": 22.22, "magnetic_order": "ferromagnetic", "kind_of_order_is_decided_in_this_method": true, "net_moment_μB_per_formula_unit": 0.32, "dimensions_of_bonding": 3, "is_polar": false, "nearest_neighbours_Å": {"Sc–Ni": 2.59, "Y–Ni": 2.82}, "neighbours": {"Y": "3 Ni (2 at 2.82 and 1 at 2.89 Å), 5 Sc (1 at 3.44, 2 at 3.52 and 2 at 3.61 Å) and 4 Y (2 at 3.47 and 2 at 3.63 Å)", "Sc": "4 Ni (2 at 2.59 and 2 at 2.72 Å), 4 Sc (1 at 3.05, 1 at 3.36 and 2 at 3.47 Å) and 5 Y (1 at 3.44, 2 at 3.52 and 2 at 3.61 Å)", "Ni": "4 Sc (2 at 2.59 and 2 at 2.72 Å), 1 Ni at 2.63 Å and 3 Y (2 at 2.82 and 1 at 2.89 Å)"}, "lowest_mixture_of_other_formulas": [{"formula": "ScNi", "space_group": "Pm-3m", "share_of_atoms": 0.667, "formation_energy_eV_per_atom": -0.466, "structure_is_from": "the Materials Project"}, {"formula": "Y", "share_of_atoms": 0.333}], "energy_above_that_mixture_meV_per_atom": 51}, "notes_on_the_results": {"notes": ["Another structure of this formula, one from Alexandria in space group P2_1/m, lies 24 meV per atom below the crystal. That structure has a formation energy of −0.284 eV per atom and 21.2 Å³ per atom, and is listed with 18 atoms in its primitive cell. On its own mesh of k-points, that structure's gap is zero in r²SCAN.", "DFT often gives a metal weak moments that the real one lacks, so this one's may not be real."]}, "run_times": {"relaxation_and_ground_state": ["The learned potential PET-OMat, first guess at the structure, which DFT may not use (6 atoms): 9 s on 4 vCPUs (AMD EPYC).", "r²SCAN single point, 10 runs (6 atoms): from 20 s (288 k-points, light settings) to 2.1 min (288 k-points, spin-polarised, light settings) on 4 vCPUs (Intel Xeon), summing to 12 min.", "r²SCAN single point (6 atoms, 648 k-points, spin-polarised): 15 s on 16 vCPUs (AMD EPYC).", "r²SCAN relaxation, 2 runs (6 atoms, 324 k-points, 6 steps): 15 s and 33 s (spin-polarised) on 16 vCPUs (Intel Xeon).", "r²SCAN single point with band energies (6 atoms, 648 k-points, bands at 414 k-points, spin-polarised): 35 s on 16 vCPUs (Intel Xeon).", "Together these used 76 vCPU-minutes."]}}